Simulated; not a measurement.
{"material": "rutile TiO₂ with 1 Zn for Ti and 2 Ta for Ti in 8 formula units, in the lowest arrangement found, stress-free", "wanted": "its permittivity, soft modes and gap, as a capacitor's dielectric", "series": ["rutile TiO₂ with n times 1 Zn for Ti and 2 Ta for Ti, in the lowest arrangement found, stress-free: the share changes", "rutile TiO₂ with 1 M for Ti and 2 Ta for Ti in 8 formula units, in the lowest arrangement found, stress-free: M changes", "rutile TiO₂ with 1 Zn for Ti in 8 formula units, made neutral, in the lowest arrangement found, stress-free: what makes it neutral changes", "rutile TiO₂ with 1 Zn for Ti and 2 M for Ti in 8 formula units, in the lowest arrangement found, stress-free: M changes"], "method": "Plane-wave PAW DFT in VASP 6.6.1 (a patched build, r10), at 0 K and without spin, in a neutral periodic cell, Ti₅ZnTa₂O₁₆. It has a cutoff of 600 eV, mostly the GW potentials, a correction for Pulay stress, and 16 k-points, moved a quarter of a step off Γ. The learned potential PET-MAD relaxed all 12 distinct arrangements of the added and missing atoms. It then searched for distortions from 202 shaken starts, and PBEsol relaxed its lowest 6 minima and went on from the lowest. The arrangements had two searches, of which the second and longer favoured symmetric ones, and replaced the first only if PBEsol put it 3 meV per formula unit lower. As the cell repeats, its added Ta and Zn atoms form an endless network of sites under 4.7 Å apart. Each functional relaxed the atoms and the lattice itself, and went on downhill wherever a vibration at Γ was unstable, alone or with a strain, whose stiffness was taken from the learned potential. So only distortions with this cell's period were tried. Force constants are by central differences: along all 69 directions in PBEsol, and along the soft and polar ones (16 in r²SCAN+rVV10 and 15 in the LDA) in the others, with PBEsol's between the rest. Optical permittivities and Born charges are by perturbation theory, which VASP doesn't have for meta-GGAs. So each permittivity that is labelled r²SCAN+rVV10 has that functional's structure and forces, but PBEsol's optical part and Born charges on that structure. For fields of 1 MV/cm, the atoms are relaxed at fixed strain under the field's forces on their zero-field Born charges, with the symmetry that the field leaves. Gaps are on a finer mesh through Γ. A hybrid's is for the r²SCAN+rVV10 structure, as PBEsol's gap there plus the hybrid's change from it on a coarse mesh. The dielectric-dependent hybrid is PBE0 with its share of exact exchange set to 1 over PBEsol's mean optical permittivity there. In r²SCAN+rVV10 the force on an atom of Zn has a numerical ripple as it crosses the real-space grid. That was measured by sliding the whole crystal rigidly, at one k-point, and taken off the force constants, though some of it remains in the structure and in the values in a field. ", "definitions": "Permittivities are relative and at fixed strain, for one domain with classical ions at 0 K, and have no part from moving walls, hopping defects or carriers. a, b and c are the conventional axes of the ideal rutile structure, as this cell deforms them. Where it shears them, values along a, b and c are along the three perpendicular directions that lie nearest to them. A mean is a third of the trace. A numerical range is for every force constant being 0.1 eV/Å² stiffer or softer, and a permittivity is given as over a value where a direction that carries a dipole is too flat to resolve. The permittivity between two fields is the change in electric displacement over the change in field, each applied to the relaxed cell. An axis's soft mode is the lowest transverse vibration that gives at least a tenth of the ions' permittivity along it, or else the one that gives most. Where several give about a tenth, a slight change in the forces can change which that is. A negative frequency is an imaginary one. A polar distortion is one that allows a polarisation which the ions on their ideal sites wouldn't, and may be only a dopant's off-centring. Shifts are from the nearest ideal sites, less the anions' mean shift. Their polarisation has no part from the electrons, and includes that of the atoms that move around a dopant or vacancy, which isn't ferroelectricity. Space groups hold within 0.012 Å, and coordinations are Hoppe's effective ones. A cell's framework is the bonds of the cations on Ti's sites, up to 1.3 times each one's mean length. The cell counts as its phase while it keeps most of the ideal framework's bonds, gains few others, and keeps roughly its shape, so it may be tilted, distorted, or rebuilt around a dopant.", "known_errors": ["Against measurements, where the first method is judged by marks that were set beforehand. In these checks alone, a cell with any polar distortion counts as having a 1/ε of 0, since none of the measured crystals is ferroelectric.", "1/ε of rutile, anatase, SnO₂ and GeO₂ at room temperature, in r²SCAN+rVV10, PBEsol and the LDA: 7 values are off by a mean 27%, 31% and 21%, or with signs −23%, −31% and −19% (mark 20%). That misses.", "1/ε of rutile, titanates and BaZrO₃ under 50 K, in r²SCAN+rVV10, PBEsol and the LDA: 6 values are off by a mean 32%, 49% and 31%, or with signs −27%, −49% and −2.7% (mark 20%). That misses.", "1/ε between undoped oxides or their axes, in r²SCAN+rVV10, PBEsol and the LDA: 20 changes are off by 23%, 24% and 26% of their mean size (mark 50%); the sign is right in 20, 20 and 20 of 20 (mark 80%). That passes. Scored again afterwards, with each polar cell's own permittivity: 20 changes are off by 24%, 26% and 26% of their mean size; the sign is right in 20, 19 and 20 of 20.", "1/ε with doping or alloying, in rutile, perovskites and MgO, where Al in rutile has only a sign, in r²SCAN+rVV10, PBEsol and the LDA: 7 changes are off by 132%, 122% and 136% of their mean size (mark 50%); the sign is right in 8, 5 and 7 of 10 (mark 80%). That misses. Scored again afterwards, with each polar cell's own permittivity: 7 changes are off by 62%, 72% and 63% of their mean size; the sign is right in 8, 6 and 7 of 10.", "SrTiO₃'s permittivity between ±1 MV/cm at room temperature, from a fit that is probably extrapolated, and which of two directions in rutile a field lowers more, in r²SCAN+rVV10, PBEsol and the LDA: 1 value is off by 39%, 54% and 17%, or with signs 39%, 54% and 17% (mark 30%); the sign is right in 1, 1 and 1 of 1 (mark 100%). That misses.", "Undoped oxides' soft modes at room temperature, in r²SCAN+rVV10, PBEsol and the LDA: 11 values are off by a mean 17%, 27% and 15%, or with signs −14%, −27% and −9% (mark 15%). That misses.", "Undoped oxides' lattice constants at room temperature, in r²SCAN+rVV10, PBEsol and the LDA: 12 values are off by a mean 0.2%, 0.3% and 1.2%, or with signs −0.2%, −0.3% and −1.2% (mark 0.5%). That passes.", "Undoped oxides' optical permittivity, which for the first method is PBEsol's on its structure, in r²SCAN+rVV10, PBEsol and the LDA: 7 values are off by a mean 15%, 16% and 15%, or with signs 15%, 16% and 15% (mark 10%). That misses.", "Undoped oxides' gaps, mostly optical ones, in HSE06, the dielectric-dependent hybrid, r²SCAN+rVV10, PBEsol and the LDA: 18 values are off by a mean 8%, 6%, 29%, 42% and 40%, or with signs −2.6%, 3.0%, −29%, −42% and −40% (mark 10%); 11 changes are off by 38%, 20%, 38%, 48% and 43% of their mean size (mark 50%); the sign is right in 10, 11, 10, 9 and 10 of 11 (mark 80%). That passes.", "Undoped rutile TiO₂ is much too soft here. Its permittivity in r²SCAN+rVV10 is about 270 along a and 440 along c, against a measured 90 and 167 at room temperature, and 115 and 251 at 4 K (Samara and Peercy). So it probably turns polar too readily with strain or dopants. In PBEsol even the stress-free crystal distorts, by its vibration at (½, ½, ¼), which the real one doesn't.", "A ferroelectric cell's permittivity is that of one frozen domain. So a dopant or strain that makes it more polar can lower it here, and yet raise it at room temperature, by bringing the Curie point nearer. No such permittivity has a check against measurements.", "A finer k-mesh moved a soft mode's force constant by up to 0.1 eV/Å² in rutile, anatase and SrTiO₃, which is about 3% of a permittivity of 100, and 30% of one of 1,000. Equivalent axes can differ by as much. Four cases were repeated whole on finer meshes, which moved their gaps by under 1%.", "In the first 63 repeats in Quantum ESPRESSO, with other potentials, PBEsol's 1/ε differed by a median 3%. Soft crystals differed more: KTaO₃'s permittivity was about 330 here and 2,500 there, and BaO's 109 and 75.", "A doped cell is one arrangement, and not an average over them. So the arrangement, and the cell's shape, can decide the sign of a change, and of a trend with the share.", "The learned potential slightly favours polar forms. Of the first 135 cells that were searched again from another seed, two ended lower, by 1 and 4 meV per formula unit. "], "doubts": ["Some of these results are doubtful; see the notes after them."], "principal_static_permittivities": {"r²SCAN+rVV10": [142, 163, 243], "PBEsol": [106, 200, 270]}, "its_share_of_the_ions'_permittivity": {"r²SCAN+rVV10": [0.48, 0.48, 0.13], "PBEsol": [0.33, 0.33, 0.45]}, "the_cell's_lowest_and_highest_optical_vibration_per_cm": {"PBEsol": [29, 849]}, "gap_eV": {"r²SCAN+rVV10": 2.43, "PBEsol": 2.09, "HSE06": 3.64, "dielectric-dependent hybrid": 3.39}, "dielectric-dependent_hybrid's_share_of_exact_exchange": 0.145, "space_group": {"r²SCAN+rVV10": "Imm2, with a polar distortion", "PBEsol": "Imm2, with a polar distortion", "LDA": "Immm"}, "a_b_c_A": {"r²SCAN+rVV10": [4.639, 4.639, 2.994], "PBEsol": [4.651, 4.651, 2.983]}, "angles_deg": {"r²SCAN+rVV10": [90.0, 90.0, 89.7], "PBEsol": [90.0, 90.0, 89.7]}, "volume_per_formula_unit_A3": {"r²SCAN+rVV10": 32.21, "PBEsol": 32.27}, "polarisation_of_the_ions'_shifts_by_formal_charges_uC_per_cm2": {"r²SCAN+rVV10": 4.2, "PBEsol": 7.3}, "what_explains_them_in_r²SCAN+rVV10": {"by_element": {"Ta": {"shortest_bond_A": 1.917, "coordination": 5.9, "largest_shift_A": 0.06}, "Ti": {"shortest_bond_A": 1.884, "coordination": 5.9, "largest_shift_A": 0.08}, "Zn": {"shortest_bond_A": 2.03, "coordination": 6.0, "largest_shift_A": 0.01}, "O": {"largest_shift_A": 0.13}}, "framework's_bonds": {"ideal": 48, "lost": 0, "new": 0}, "valence_edge": {"elements'_shares": {"O": 0.99}}, "conduction_edge": {"elements'_shares": {"Ti": 0.88, "O": 0.06, "Ta": 0.05}}}, "changes": {"from": "rutile TiO₂, stress-free", "the gap, in eV": {"r²SCAN+rVV10": 0.22, "PBEsol": 0.22, "HSE06": 0.24, "dielectric-dependent hybrid": 0.39, "methods_agree_on_the_sign": "yes"}}, "r²SCAN+rVV10_structure": {"cell_A": [[4.65, 4.65, 0.0], [4.628, -4.628, 0.0], [-4.639, -0.011, -5.987]], "fractional_positions": {"Ta": "0.3799 0.8811 0.7597; 0.8701 0.3714 0.7403", "Ti": "0.1250 0.6335 0.2500; 0.2485 0.2534 0.4970; 0.0015 0.0064 0.0030; 0.7436 0.7422 0.4873; 0.5064 0.5049 0.0127", "Zn": "0.6250 0.1229 0.2500", "O": "0.3767 0.1805 0.7534; 0.3762 0.5710 0.7524; 0.0526 0.7469 0.4950; 0.4424 0.7469 0.4950; 0.1250 0.3185 0.2500; 0.1250 0.9300 0.2500; 0.1974 0.5019 0.0050; 0.8738 0.0686 0.7476; 0.8733 0.6771 0.7466; 0.5501 0.2562 0.5157; 0.9656 0.2562 0.5157; 0.6250 0.4345 0.2500; 0.2844 0.9905 0.9843; 0.6999 0.9905 0.9843; 0.6250 0.8128 0.2500; 0.8076 0.5019 0.0050"}}, "notes_on_the_results": {"doubts": ["The cell has a polar distortion in r²SCAN+rVV10 and PBEsol but not in the LDA, so their static permittivities lie on opposite sides of a polar instability.", "In r²SCAN+rVV10 and PBEsol the cell is polar, so its permittivity may be a frozen ferroelectric's, and far from that at room temperature."]}, "run_times": ["a search with the learned potential PET-MAD, 3 runs (24 atoms): 96 to 127 s each on 16 vCPUs (AMD EPYC).", "a search with the learned potential PET-MAD, 3 runs (24 atoms): 147 to 222 s each on 32 vCPUs (AMD EPYC).", "PBEsol relaxation in VASP, 18 runs (24 atoms): 61 to 708 s each on 16 vCPUs (AMD EPYC, Intel Xeon).", "PBEsol forces on displaced atoms in VASP, 8 runs (24 atoms): 721 to 1,634 s each on 16 vCPUs (AMD EPYC, Intel Xeon).", "r²SCAN+rVV10 relaxation in VASP, 4 runs (24 atoms): 438 to 1,892 s each on 16 vCPUs (AMD EPYC, Intel Xeon).", "PBEsol permittivity and Born charges by perturbation theory in VASP, 3 runs (24 atoms): 683 to 1,148 s each on 16 vCPUs (AMD EPYC, Intel Xeon).", "r²SCAN+rVV10 forces on displaced atoms in VASP, 10 runs (24 atoms): 519 to 1,149 s each on 16 vCPUs (AMD EPYC, Intel Xeon).", "r²SCAN+rVV10 forces on a crystal that slides across the grid in VASP, 2 runs (24 atoms): 868 to 870 s each on 16 vCPUs (AMD EPYC).", "r²SCAN+rVV10 relaxation under constant forces in VASP, 2 runs (24 atoms): 1,096 to 1,983 s each on 16 vCPUs (AMD EPYC).", "r²SCAN+rVV10 levels on a fine mesh in VASP (24 atoms): 435 s on 16 vCPUs (AMD EPYC).", "PBEsol relaxation under constant forces in VASP (24 atoms): 452 s on 16 vCPUs (Intel Xeon).", "PBEsol levels on a fine mesh in VASP, 4 runs (24 atoms): 228 to 609 s each on 16 vCPUs (AMD EPYC, Intel Xeon).", "LDA relaxation in VASP, 3 runs (24 atoms): 98 to 1,012 s each on 16 vCPUs (AMD EPYC, Intel Xeon).", "LDA forces on displaced atoms in VASP, 4 runs (24 atoms): 140 to 985 s each on 16 vCPUs (AMD EPYC).", "LDA permittivity and Born charges by perturbation theory in VASP (24 atoms): 1,227 s on 16 vCPUs (AMD EPYC).", "LDA relaxation under constant forces in VASP (24 atoms): 374 s on 16 vCPUs (AMD EPYC).", "LDA levels on a fine mesh in VASP (24 atoms): 274 s on 16 vCPUs (AMD EPYC).", "HSE06 single point in VASP, 3 runs (24 atoms): 1,537 to 2,892 s each on 32 vCPUs (AMD EPYC, Intel Xeon).", "dielectric-dependent hybrid single point in VASP (24 atoms): 727 s on 32 vCPUs (AMD EPYC)."]}